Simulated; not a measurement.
{"formula": "Zn0.5Cd0.5Te", "space_group": "P6_3mc", "property": "random alloy", "of": {"alloy": "Zn1-xCdxTe", "x": 0.5}, "method": {"name": "r²SCAN+rVV10 on a special quasirandom cell of 80 atoms, at 0 K and without the entropy of mixing; the gap is HSE06's without spin–orbit coupling, self-consistent on one k-point, plus what a dense mesh adds in the end members, and with degenerate band edges averaged", "program": "The DFT code, and icet 4.0 for the arrangement", "known_error": "In our tests on 14 alloys of tetrahedral semiconductors, the gap (with spin–orbit coupling, where that was calculated) was on average 0.2 eV narrower than the measured one (mostly at low temperature); outside the nitrides the bowing was on average 0.1 eV off, and usually too small; and six alloys' interaction parameters lay on average 0.03 eV from those fitted to phase diagrams, usually above."}, "notes": ["The gap with spin–orbit coupling is HSE06's, less the 0.27 eV that the coupling takes from the end members' gaps in r²SCAN+rVV10, in proportion.", "The distances are means over each shared site's 4 nearest atoms.", "The formation energy is relative to hcp Cd, hcp Zn and trigonal Te."], "structure": {"cell": {"a": 4.442, "c": 7.308}, "sites": [[{"Zn": 0.5, "Cd": 0.5}, "2b", "1/3", "2/3", 0], ["Te", "2b", "1/3", "2/3", 0.3736]], "relaxed_in": "r²SCAN+rVV10", "starting_structure": "one between the relaxed ZnTe and CdTe, both begun in the structure of ZnTe, which is a measured one from the Crystallography Open Database"}, "values": {"band_gap_eV": 1.89, "band_gap_with_spin_orbit_eV": 1.62, "gap_type": "direct", "valence_top_at": "Γ", "conduction_bottom_at": "Γ", "bowing_at_this_x_eV": 0.35, "end_members_gaps_in_this_structure_eV": {"ZnTe": 2.35, "CdTe": 1.61}, "mixing_energy_meV_per_atom": 10.1, "interaction_parameter_eV_per_shared_site": 0.081, "formation_energy_eV_per_atom": -0.511, "density_g_per_cm3": 5.76, "volume_Å3_per_atom": 31.22, "volume_above_vegards_law_percent": -0.2, "mean_nearest_neighbour_distances_Å": {"Zn–Te": 2.65, "Cd–Te": 2.81}}, "ground_state": {"method": "r²SCAN+rVV10", "program": "dft", "energy_above_hull_meV_per_atom": 14}, "notes_on_the_results": {"notes": ["Among measured and predicted phases the hull is of CdTe (F-43m) and ZnTe (F-43m), and lies 4 meV per atom below the end members in this structure, from which the mixing energy is taken.", "The structure is the supercell's average, in ZnTe's symmetry, and the atoms lie up to 0.23 Å from its sites. A learned potential took the relaxation's first steps, and DFT finished it.", "Another structure of this formula, one from the Materials Project in space group I-42d, lies 11 meV per atom below the crystal. That structure has a formation energy of −0.522 eV per atom and 31.2 Å³ per atom, and is listed with 8 atoms in its primitive cell. On its own mesh of k-points, that structure's gap is 1.4 eV in r²SCAN+rVV10."]}, "run_times": {"this_property": ["r²SCAN+rVV10 single point, 3 runs (4 atoms): from 4 s (108 k-points, spin-polarised) to 5 s (75 k-points) on 4 vCPUs (AMD EPYC), summing to 14 s.", "r²SCAN+rVV10 relaxation (4 atoms, 108 k-points, 5 steps): 7 s on 4 vCPUs (AMD EPYC 9R45).", "r²SCAN+rVV10 single point with band energies, 2 runs (4 atoms, 108 k-points): 5 s (bands at 3 k-points) and 8 s (bands at 64 k-points) on 4 vCPUs (AMD EPYC).", "r²SCAN+rVV10+SOC single point with band energies (4 atoms, 75 k-points, bands at 8 k-points): 9 s on 4 vCPUs (AMD EPYC).", "r²SCAN+rVV10+SOC single point with band energies (4 atoms, 75 k-points, with a search for the band edges over many further k-points): 5 s on 16 vCPUs (AMD EPYC).", "The learned potential PET-MAD, first guess at the structure, which DFT may not use (4 atoms): 17 s on 4 vCPUs (AMD EPYC).", "r²SCAN+rVV10 single point, 4 runs (4 atoms): from 8 s (75 k-points, spin-polarised) to 16 s (160 k-points) on 4 vCPUs (AMD EPYC), summing to 45 s.", "r²SCAN+rVV10 relaxation (4 atoms, 75 k-points, 5 steps): 10 s on 4 vCPUs (AMD EPYC).", "r²SCAN+rVV10 relaxation (80 atoms, 2×2×2 k-mesh, 4 steps): 2.0 min on 16 vCPUs (AMD EPYC).", "r²SCAN+rVV10 single point with band energies, 4 runs (4 atoms): from 6 s (75 k-points, bands at 3 k-points) to 10 s (75 k-points, bands at 60 k-points) on 4 vCPUs (AMD EPYC), summing to 30 s.", "r²SCAN+rVV10 single point with band energies (80 atoms, 1 k-point, bands at 1 k-point): 24 s on 16 vCPUs (AMD EPYC).", "The learned potential PET-MAD, relaxations of the shaken end members, with the choice of their supercell (80 atoms): 55 s on 4 vCPUs (AMD EPYC).", "HSE06 single point with band energies, 4 runs (4 atoms, bands at 3 k-points): from 11 s (108 k-points) to 21 s (144 k-points) on 16 vCPUs (AMD EPYC), summing to 63 s.", "icet and the learned potential PET-MAD, search for a special quasirandom structure, and its relaxation to start DFT from (80 atoms): 48 s on 4 vCPUs (AMD EPYC).", "r²SCAN+rVV10+SOC single point with band energies, 2 runs (4 atoms, 20 k-points, bands at 3 k-points): 12 to 17 s each on 4 vCPUs (AMD EPYC).", "HSE06 single point with unfolded bands (80 atoms, 1 k-point, bands at 1 k-point): 23 min on 32 vCPUs (AMD EPYC).", "Together these used 14 vCPU-hours.", "Of these, the runs added for a random alloy's supercell (methods run: r²SCAN+rVV10, a learned potential, HSE06, r²SCAN+rVV10+SOC) used 14 vCPU-hours.", "A calculation may also rest on runs that weren't added for it.", "Its runs, timed or not, include those on its pure end members."]}}